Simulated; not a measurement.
{"property": "capture of carriers at a defect's level", "host": "α-quartz SiO₂", "formula": "SiO2", "space_group": "P3_221", "defect": "Al on a site of Si next to S on a site of O", "symbol": "Al_Si–S_O", "level": "(+2/+1)", "method": "Every value is calculated by DFT, and not measured, in our plane-wave PAW DFT code. Each is under its method's name: the screened hybrid HSE06; DD-r²SCAN, which is r²SCAN with a share of 1/ε∞ = 0.417 of unscreened exact exchange; the middle-range hybrid HISS; or plain r²SCAN, whose gap is too narrow. The cell has 144 sites, on r²SCAN's lattice, with one mean-value k-point and smooth cutoffs centred on 510 eV (HSE06 and HISS) and 540 eV (DD-r²SCAN and r²SCAN). Each charge's start came from a search of many sites, shapes and spins in r²SCAN and HSE06, on an earlier build. HSE06 relaxed those starts. To find two states that a downhill path joins, one charge's structure is then given the other charge and relaxed. Each method relaxed both states at those spins, and followed each along the line through the minima, with closed shells kept unpolarised. Lower electronic states were searched for at both minima's structures, and not at the other points. The points take a looser SCF tolerance than the default, which moved a test's energy by under 0.2 meV. Where the carrier leaves its orbital on the defect, the difference of the two curves is extended as a straight line. Levels have Kumagai and Oba's correction (Phys. Rev. B 89, 195205), and count from that method's own band edges. The ions beyond the cell are added, as a second vibration that a point charge displaces, to the relaxation energies, Huang–Rhys factors, light, barriers and cross-sections. Cross-sections follow Alkauskas, Yan and Van de Walle (Phys. Rev. B 90, 075202), on each method's anharmonic curves. All take HSE06's electron–phonon coupling with the bands within 26 meV of the edge, uncorrected for the cell's charge, and a point charge's Sommerfeld factor at HSE06's harmonic mean mass. That analysis is by our own code. There is no spin–orbit coupling, dispersion term, vibrational entropy or narrowing of the gap by vibrations.", "lab_check": {"result": "This kind missed most of the marks that were set before it was compared with measurements. Only its levels passed. The figures are HSE06's, mostly for Si, Ge and GaN, and no gate oxide or silicon nitride was checked.", "levels": "Passed in HSE06 and DD-r²SCAN, and missed in the other two. 55 of 57 were found, and missed by 0.13 eV on average (10% of the gap), and by up to 0.67. DD-r²SCAN's missed by 0.13, HISS's by 0.18 and r²SCAN's by 0.28. Differences within a host missed by 0.14 eV, which is 90% of their mean size, though those over 0.2 eV had the right sign in 93% of pairs. The only three in oxides (Ga₂O₃ and ZnO) were all about 0.4 eV too shallow (34 to 71% of their depth). HSE06's gaps of GaN and AlN are 8% too narrow, and the other hybrids' 5 to 16% too wide. Oxides' gaps may be further off.", "relaxation_energies": "Missed. 20 were too large by 0.17 eV on average (53% of the measured mean), as an offset and not a factor, and the other hybrids' were larger still. In GaN about 0.07 eV of that comes from how the measured ones are defined. Changes within a host were good to 28%, and those over 0.1 eV had the right sign in 96% of pairs. Ten phonon energies were 37% too low, largely as they leave out the ions beyond the cell.", "light": "Missed. All 16 energies were too low, by 0.45 eV on average (17%; DD-r²SCAN's missed by 12% and HISS's by 11%) and by up to 1.3 in ZnO, though changes over 0.2 eV within a host all had the right sign. Ten widths in GaN were within 11% on average, but their order was unreliable.", "cross_sections": "Missed badly. 30 of 44 got a value. The 16 that release under three times their relaxation energy were off by a median factor of 10, and by up to 10⁵. The other 14 were off by a median factor of about 6,000, and by up to 10¹⁰ or more, nearly all too low, as were all 7 at attractive centres.", "barriers": "Missed. The cross-sections' own had a value for only 11, which missed by 0.02 eV on average, or as much as their size. Of the 16 classical barriers on the curves, 8 were under 0.1 eV, and the rest were 0.12 to 2.3 eV. So a high barrier or a small cross-section here doesn't show that the real capture is slow."}, "known_error": "A random sample, of 69 levels of 25 defects, was repeated in HSE06 in a cell about twice as large, at one k-point. In gaps over 2 eV the levels moved by 0.3% of the gap on average, the relaxation energies by 1.5% of their mean and the barriers by 5% of theirs. In narrower gaps those were 1.3%, 7% and 27%, the last mostly in a few cases. Cross-sections typically moved under twofold, but at worst by over 10⁵ (in Ge). By the later, fuller set of those repeats, about one in nine distances between the minima, and one in seven Huang–Rhys factors, moved by 10% or more. Searching 26 crossings in all coordinates changed their barriers by about 20% of their mean, and lowered 5 by over 0.1 eV. In a small cell, VASP's HSE06 repeated 172 sums of the two relaxation energies to 0.3% of their mean in the wider gaps, and to 0.5% in the narrower. In one more it ended in another electronic state, and was 55% higher. A barrier that rests on an extended curve is rough. Searching 61 defects again, with three times the random moves, found a lower state at 7 of their 183 stable charges (4%).", "definitions": "Q is the mass-weighted distance along the straight line from the higher charge's minimum (x = 0) to the lower's (x = 1). A charge's relaxation energy is its energy at the other's structure above its own minimum. Its phonon energy is from the cell's curvature along Q about that minimum, and its Huang–Rhys factor counts the phonons in its relaxation. A barrier on the curves is the least classical energy at which the two states meet, with the carrier at its band's edge. Tunnelling or a crossing off the line can make a real activation energy far lower, and a repulsive centre's field adds to it. Marcus's is (released − λ)²/4λ, for the mean relaxation energy λ, where the two are within twofold. A capture is inverted if it releases more than the final charge's relaxation energy. Light's energies are vertical ones, between the level and that band's edge. They're given where they lie in the gap and both charges keep the carrier on the defect, and don't show that it glows. A width is at half height, for a Gaussian. It takes one vibration along the line for all those in the cell, and so is narrower than they would give wherever soft and stiff ones both take part. A cross-section is for direct capture by many phonons alone, into one final structure, and is the coefficient over √(3kT/m), with the density-of-states mass. It leaves out capture through excited or hydrogen-like states, other vibrations, Auger capture and light, so a real one can be far larger. The carrier is taken to be in its band, though many oxides trap holes by themselves. A host's atom between the sites, with an empty site beside it, has sometimes just swung aside by about 1 Å, with its bonds whole. A small v is a vacancy.", "notes_with_values_in_HSE06_unless_they_name_another_method": ["Some of these results are doubtful; see the notes after them."], "band_gap_eV": {"HSE06": 7.82, "DD-r²SCAN": 10.58, "HISS": 8.97, "r²SCAN": 6.61}, "level_above_valence_band_eV": {"HSE06": 1.98, "DD-r²SCAN": 3.67, "HISS": 2.62, "r²SCAN": 1.16}, "distance_between_the_minima_u½Å": {"HSE06": 2.54, "DD-r²SCAN": 2.51, "HISS": 2.54, "r²SCAN": 2.54}, "longest_move_of_an_atom_Å": {"HSE06": 0.23, "DD-r²SCAN": 0.23, "HISS": 0.23, "r²SCAN": 0.22}, "part_of_each_relaxation_energy_from_ions_beyond_the_cell_eV": 0.33, "states": [{"charge": 2, "net_spin_μB": 1, "structure_in_HSE06": "One Al lies between the sites, with 4 O at 1.66 to 1.92 Å and 1 Si at 2.62 Å. One S lies 0.97 Å from a 2-fold site of O, with 1 O at 1.58 Å and 1 Si at 2.35 Å. A 4-fold site of Si is empty, 2.05 Å from the Al and 1.58 Å from the S. Those two atoms are 3.57 Å apart.", "relaxation_energy_eV": {"HSE06": 1.27, "DD-r²SCAN": 1.34, "HISS": 1.33, "r²SCAN": 1.2}, "phonon_energy_meV": {"HSE06": 36, "DD-r²SCAN": 37, "HISS": 37, "r²SCAN": 35}, "Huang_Rhys_factor": {"HSE06": 29.0, "DD-r²SCAN": 30.0, "HISS": 30.0, "r²SCAN": 28.0}}, {"charge": 1, "net_spin_μB": 0, "structure_in_HSE06": "One Al lies between the sites, with 4 O at 1.66 to 1.93 Å and 1 Si at 2.62 Å. One S lies 0.79 Å from a 2-fold site of O, with 1 O at 1.69 Å and 1 Si at 2.17 Å. A 4-fold site of Si is empty, 2.01 Å from the Al and 1.47 Å from the S. Those two atoms are 3.42 Å apart.", "relaxation_energy_eV": {"HSE06": 1.3, "DD-r²SCAN": 1.36, "HISS": 1.35, "r²SCAN": 1.26}, "phonon_energy_meV": {"HSE06": 35, "DD-r²SCAN": 37, "HISS": 36, "r²SCAN": 34}, "Huang_Rhys_factor": {"HSE06": 30.0, "DD-r²SCAN": 30.0, "HISS": 31.0, "r²SCAN": 30.0}}], "electron_capture": {"reaction": "Al_Si–S_O(+2) + e⁻ → Al_Si–S_O(+1)", "centre": "attractive", "energy_released_eV": {"HSE06": 5.84, "DD-r²SCAN": 6.91, "HISS": 6.35, "r²SCAN": 5.44}, "barrier_on_the_curves_eV": {"HSE06": "over 2.5", "DD-r²SCAN": "over 2.5", "HISS": "over 2.5", "r²SCAN": "over 2.5"}, "Marcus's_barrier_eV": {"HSE06": "over 2.5", "DD-r²SCAN": "over 2.5", "HISS": "over 2.5", "r²SCAN": "over 2.5"}, "emitted_light_eV": {"HSE06": 4.55, "DD-r²SCAN": 5.55, "HISS": 5.0, "r²SCAN": 4.18}, "its_width_at_0_K_eV": {"HSE06": 0.65, "DD-r²SCAN": 0.66, "HISS": 0.66, "r²SCAN": 0.64}, "absorbed_light_that_frees_the_carrier_eV": {"HSE06": 7.11, "DD-r²SCAN": 8.25, "HISS": 7.68}, "doubts_on_the_cross_section": "In HSE06 the capture releases over three times its relaxation energy, where one vibration gives far too little, and other routes usually take over. An attractive centre often captures much faster through its hydrogen-like states.", "direct_multiphonon_cross_section_at_300_K_cm²": {"HSE06": "under 1e-24", "DD-r²SCAN": "under 1e-24", "HISS": "under 1e-24", "r²SCAN": "under 1e-24"}, "in_HSE06": {"coupling_eV_per_u½Å": 0.0023, "coupling_taken_at": "Al_Si–S_O(+1)", "Sommerfeld_factor_at_300_K": 51.0}}, "hole_capture": {"reaction": "Al_Si–S_O(+1) + h⁺ → Al_Si–S_O(+2)", "centre": "repulsive", "energy_released_eV": {"HSE06": 1.98, "DD-r²SCAN": 3.67, "HISS": 2.62, "r²SCAN": 1.16}, "barrier_on_the_curves_eV": {"r²SCAN": 0.0}, "Marcus's_barrier_eV": {"HSE06": 0.09, "DD-r²SCAN": 1.0, "HISS": 0.31, "r²SCAN": 0.0}, "emitted_light_eV": {"HSE06": 0.71, "DD-r²SCAN": 2.33, "HISS": 1.3}, "its_width_at_0_K_eV": {"DD-r²SCAN": 0.65, "HISS": 0.65}, "absorbed_light_that_frees_the_carrier_eV": {"HSE06": 3.28, "DD-r²SCAN": 5.03, "HISS": 3.97, "r²SCAN": 2.42}, "no_cross_section": "No usable electron–phonon coupling was obtained."}, "agreement_between_methods": {"the_level_lies": {"in the gap's lower half": "HSE06, DD-r²SCAN, HISS and r²SCAN"}, "the_lower_barrier_on_the_curves_is": {"the hole's": "HSE06, DD-r²SCAN, HISS and r²SCAN"}, "the_electron's_capture_is": {"inverted": "HSE06, DD-r²SCAN, HISS and r²SCAN"}, "the_hole's_capture_is": {"inverted": "HSE06, DD-r²SCAN and HISS", "not inverted": "r²SCAN"}, "range_of_λ_among_the_hybrids_as_percent_of_its_mean": 5}, "atoms_in_HSE06": {"orbital_that_takes_the_carrier": "By Löwdin's projections at x = 0.5 and one k-point, which can make like atoms differ, it has 73% on S1 (mostly p) and 14% on O1 (mostly p), and 0% on the half of the atoms that is furthest from the defect.", "bonds_and_near_distances_that_change_most_Å_from_+2_to_+1": ["Si1–S1 2.351 → 2.174", "O1–S1 1.578 → 1.692", "Si2–O1 1.737 → 1.657", "Si1–O7 1.581 → 1.615", "O4–Al1 1.882 → 1.915", "O6–Si3 1.636 → 1.609"], "columns": "atom | place at x = 0, in Å from the defect's middle | move to x = 1, in Å | moments at x = 0 and 1, in μB | Bader charges likewise", "nearest_atoms": ["Al1 | 0.61 1.61 0.72 | -0.04 -0.03 0.01 | 0.01 0.00 | 2.58 2.59", "S1 | -0.72 -1.36 -0.75 | 0.17 0.12 -0.10 | 0.68 0.00 | 0.62 -0.12", "O1 | -0.89 -1.28 0.82 | 0.07 0.13 0.00 | 0.17 0.00 | -1.37 -1.40", "O2 | 1.62 0.30 0.93 | 0.08 0.08 0.02 | 0.00 0.00 | -1.68 -1.68", "O3 | -0.50 1.44 -0.53 | -0.06 0.20 0.05 | 0.03 0.00 | -1.66 -1.68", "O4 | 1.32 3.35 0.90 | -0.01 -0.01 0.02 | 0.00 0.00 | -1.71 -1.71", "O5 | -0.35 2.35 2.21 | 0.00 -0.01 0.02 | 0.00 0.00 | -1.70 -1.70", "Si1 | 1.11 -2.58 -1.59 | -0.07 0.04 0.04 | 0.02 0.00 | 3.22 3.21", "Si2 | -2.31 -0.75 1.66 | 0.09 -0.01 -0.06 | 0.01 0.00 | 3.34 3.34", "O6 | 0.33 -3.70 -2.41 | 0.04 -0.07 0.04 | 0.01 0.00 | -1.67 -1.68", "O7 | 1.89 -1.62 -2.58 | 0.01 -0.11 -0.08 | 0.01 0.00 | -1.67 -1.67", "Si3 | 0.21 -4.83 -3.59 | 0.02 -0.02 0.03 | 0.00 0.00 | 3.35 3.35"]}, "curves_in_HSE06": {"columns": "x | Q in u½Å | the cell's energy in eV above its own minimum, of Al_Si–S_O(+2) | of Al_Si–S_O(+1). Brackets mark a point that the curve leaves out, as one charge's electrons are changing their state there or before it, and a dash one that wasn't obtained.", "points": ["-1.55 | -3.95 | 2.613 | 6.477", "-1.16 | -2.94 | 1.411 | 4.579", "-0.77 | -1.95 | 0.609 | 3.055", "-0.38 | -0.97 | 0.146 | 1.848", "0.00 | 0.00 | 0.000 | 0.966", "0.25 | 0.64 | 0.061 | 0.543", "0.50 | 1.27 | 0.240 | 0.241", "0.75 | 1.91 | 0.534 | 0.060", "1.00 | 2.54 | 0.937 | 0.000", "1.38 | 3.51 | 1.753 | 0.140", "1.79 | 4.55 | 2.853 | 0.600", "2.20 | 5.61 | (4.044) | 1.399", "2.64 | 6.72 | – | 2.595"]}, "host_crystal": {"primitive_cell_Å": ["4.9192 0.0000 0.0000", "-2.4596 4.2602 0.0000", "0.0000 0.0000 5.4160"], "supercell_matrix": [[-2, 1, 0], [-2, -3, 0], [2, 1, 2]], "nearest_image_Å": 13, "means_over_directions_in_r²SCAN": {"optical_permittivity": 2.4, "static_permittivity": 4.5, "mean_longitudinal_optical_phonon_meV": 124}, "masses_of_one_band_and_valley_in_HSE06": {"electron": {"density_of_states": 0.49, "harmonic_mean": 0.49}, "hole": {"density_of_states": 4.2, "harmonic_mean": 3.0}}}, "notes_on_the_results": {"notes_with_values_in_HSE06_unless_they_name_another_method": ["In Al_Si–S_O(+2), Al has left its site.", "This Al_Si–S_O(+1) lies 0.35 eV above the lowest that was found at that charge, and so is metastable. The level between the two charges' lowest states is at 1.62 eV from the valence band's edge.", "In Al_Si–S_O(+1), Al has left its site.", "A level that involves a strongly relaxed state can depend on the cell. "]}, "run_times": ["HSE06 relaxation and search for lower electronic states in our DFT code, 4 runs (144 atoms): 22 to 32 s each on one H100.", "HSE06 in our DFT code: both charges' relaxations, the points of both curves, and the searches for lower electronic states (144 atoms): 124 s on one H100.", "HSE06 relaxation of the perfect supercell, and band edges in the primitive cell, in our DFT code (144 atoms): 15 s on one H200.", "HSE06 electron–phonon couplings with the band edges in our DFT code (144 atoms): 119 s on one H100.", "DD-r²SCAN in our DFT code: both charges' relaxations, the points of both curves, and the searches for lower electronic states (144 atoms): 198 s on one H100.", "DD-r²SCAN relaxation of the perfect supercell, and band edges in the primitive cell, in our DFT code (144 atoms): 14 s on one H200.", "HISS in our DFT code: both charges' relaxations, the points of both curves, and the searches for lower electronic states (144 atoms): 187 s on one H100.", "HISS relaxation of the perfect supercell, and band edges in the primitive cell, in our DFT code (144 atoms): 24 s on one H200.", "r²SCAN in our DFT code: both charges' relaxations, the points of both curves, and the searches for lower electronic states (144 atoms): 561 s on 32 vCPUs (AMD EPYC 9755).", "r²SCAN relaxation of the perfect supercell, and band edges in the primitive cell, in our DFT code (144 atoms): 10 s on 32 vCPUs (AMD EPYC)."]}